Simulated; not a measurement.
{"formula": "Ir3PdGa4", "space_group": "P4/mmm", "property": "electric field gradients and quadrupole couplings", "method": {"name": "r²SCAN", "program": "our DFT code", "known_error": "These runs use's own PAW data, which differ from the ground state's."}, "notes": ["The gradients are for atoms at rest. Vzz is the tensor's principal value of largest size. A coupling is the size of eQVzz/h, for the isotope's tabulated quadrupole moment Q (Stone, IAEA, INDC(NDS)-0833, 2021). A site's number counts its element's sites in the structure's order.", "Spin–orbit coupling is left out, which can move the gradients at and beside Ir. In our tests it moved some heavy elements' by next to nothing, and Bi's in Bi₂Se₃ by over half."], "caution": "Some of these results are doubtful; see the notes after them.", "values": {"sites": {"Ir1": {"Vzz_1e21_V_per_m2": -3.91, "asymmetry": 0.0, "Vzz_axis": "along c", "isotope": "191Ir", "quadrupole_coupling_size_MHz": 77.1, "highest_NQR_line_MHz": 38.5}, "Ir2": {"Vzz_1e21_V_per_m2": -2.25, "asymmetry": 0.0, "Vzz_axis": "along c", "isotope": "191Ir", "quadrupole_coupling_size_MHz": 44.5, "highest_NQR_line_MHz": 22.2}, "Ir3": {"Vzz_1e21_V_per_m2": -1.1, "asymmetry": 0.0, "Vzz_axis": "along c", "isotope": "191Ir", "quadrupole_coupling_size_MHz": 21.7, "highest_NQR_line_MHz": 10.9}, "Pd": {"Vzz_1e21_V_per_m2": 0.07, "asymmetry": 0.0, "isotope": "105Pd", "quadrupole_coupling_size_MHz": 1.12, "highest_NQR_line_MHz": 0.335}, "Ga": {"Vzz_1e21_V_per_m2": -2.06, "asymmetry": 0.59, "isotope": "69Ga", "quadrupole_coupling_size_MHz": 8.5, "highest_NQR_line_MHz": 4.49}}}, "structure": {"cell": {"a": 4.337, "c": 5.962}, "sites": [["Ir", "1a", 0, 0, 0], ["Ir", "1b", 0, 0, 0.5], ["Ir", "1c", 0.5, 0.5, 0], ["Pd", "1d", 0.5, 0.5, 0.5], ["Ga", "4i", 0, 0.5, 0.2507]], "relaxed_in": "r²SCAN", "starting_structure": "a calculated one from the Alexandria database"}, "ground_state": {"method": "r²SCAN", "program": "our DFT code", "energy_above_hull_meV_per_atom": 58, "magnetic_order": "none"}, "notes_on_the_results": {"notes": ["By Löwdin's projections in our DFT code, Ir1's d orbitals hold 8.11 electrons, and dxy + dx²−y² − (dxz + dyz)/2 − dz² is +0.02, with z along the axis of Vzz; Ir2's d orbitals hold 8.18 electrons, and dxy + dx²−y² − (dxz + dyz)/2 − dz² is +0.10, with z along the axis of Vzz; Ir3's d orbitals hold 8.18 electrons, and dxy + dx²−y² − (dxz + dyz)/2 − dz² is −0.05, with z along the axis of Vzz. These counts move charge from anions to cations, so they compare only between sites with like neighbours, and to about 0.03 electron. A positive imbalance makes Vzz more positive, but uneven p orbitals, which aren't counted, often outweigh it.", "The gradient at Pd is what is left of large parts that cancel. In our repeats of gradients over 0.3 × 10²¹ V/m² that passed our other checks, our DFT code's and VASP's sizes differed by over a quarter at 3 of 36 sites of Pd.", "The gradient at Ir1, Ir2 and Ir3 is less sure than the known error says.", "At Pd and Ga, a coarser mesh of k-points may change the gradient by up to a quarter, or by 0.04 × 10²¹ V/m² where it is small."]}, "run_times": {"this_property": ["Our DFT code, r²SCAN single point with electric field gradients (8 atoms, 3,528 k-points): 1.9 min on 4 vCPUs (Intel Xeon).", "Our DFT code, r²SCAN single point with electric field gradients on a coarser k-mesh as a check (8 atoms, 1,694 k-points): 37 s on 4 vCPUs (Intel Xeon).", "Our DFT code, r²SCAN single point (8 atoms, 768 k-points): 20 s on 4 vCPUs (AMD EPYC).", "Together these used 11 vCPU-minutes."]}}